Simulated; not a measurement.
{"formula": "CeH2CP2O6", "space_group": "C2/m", "property": "band gap", "method": {"name": "HSE06, without phonons or spin–orbit coupling, but for the values that name the coupling", "program": "dft", "known_error": "In our three tests on gaps that end in an empty f level, HSE06 without spin–orbit coupling lay 0 to 1.1 eV above the measured optical gap."}, "notes": ["HSE06's band edges were sought on its k-mesh, at points where the ground state's bands lie at or near their edges, and where its own levels pointed to a narrower gap. So a place that symmetry doesn't fix is usually taken from those bands, and is only rough.", "Coordinates of k are in the reciprocal axes of the conventional cell."], "values": {"band_gap_eV": 3.04, "gap_type": "direct", "valence_top_at": "near k = (0.23, 1, 0.1)", "conduction_bottom_at": "near k = (0.23, 1, 0.1)", "least_direct_gap_eV": 3.04, "band_gap_with_spin_orbit_eV": 2.95}, "structure": {"cell": {"a": 8.391, "b": 13.757, "c": 5.347, "beta": 113.01}, "sites": [["Ce", "4g", 0, 0.233, 0], ["H", "4i", 0.0916, 0, 0.7566], ["H", "4i", 0.3102, 0, 0.982], ["C", "4i", 0.2244, 0, 0.7662], ["P", "8j", 0.2471, 0.3849, 0.369], ["O", "8j", 0.055, 0.362, 0.2903], ["O", "8j", 0.1449, 0.1192, 0.3266], ["O", "8j", 0.1966, 0.1925, 0.7909]], "relaxed_in": "r²SCAN+U (U = 1 eV on Ce)", "starting_structure": "a calculated one from the Materials Project"}, "ground_state": {"method": "r²SCAN+U", "program": "dft", "energy_above_hull_meV_per_atom": 124, "band_gap_eV": 1.71, "magnetic_order": "none"}, "notes_on_the_results": {"notes": ["The valence bands are as high at a point near k = (0.34, 0, 0.09), to within 0.01 eV.", "The conduction bands are as low at the zone-boundary point k = (0, 1, 0), to within 0.01 eV.", "The gap with spin–orbit coupling is HSE06's, less the 0.09 eV that the coupling takes from the gap in r²SCAN on this structure."]}, "run_times": {"this_property": ["HSE06 single point with band energies (24 atoms, 45 k-points, bands at 9 k-points): 3.7 min on 16 vCPUs (AMD EPYC).", "r²SCAN single point (24 atoms, 45 k-points): 13 s on 4 vCPUs (AMD EPYC).", "r²SCAN single point (24 atoms, 175 k-points): 12 s on 16 vCPUs (AMD EPYC).", "r²SCAN single point with band energies, 3 runs (24 atoms, 45 k-points): from 8 s (bands at 94 k-points) to 9 s (bands at 17 k-points) on 16 vCPUs (AMD EPYC), summing to 25 s.", "r²SCAN+SOC single point with band energies (24 atoms, 45 k-points, with a search for the band edges over many further k-points): 15 s on 16 vCPUs (AMD EPYC).", "Together these used 74 vCPU-minutes.", "Of these, the runs added for a hybrid functional (methods run: HSE06) used 59 vCPU-minutes.", "Of these, the runs added for a study of the band edges with spin–orbit coupling (methods run: r²SCAN, r²SCAN+SOC) used 15 vCPU-minutes.", "A calculation may also rest on runs that weren't added for it."]}}